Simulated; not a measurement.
{"series": "Ir(EtCp)(cod)* → Ir(EtCp)* + cod* (EtCp is ethylcyclopentadienyl, C7H9) (cod is 1,5-cyclooctadiene, C8H12), on the clean faces of conductors", "what_changes": "the face", "about": "These values are gathered from the members' own records, and the series may have further members that aren't given here. A pair of members is compared in the methods that have both. The methods disagree on it if two put it in opposite orders, each by more than any stated margin, and it's otherwise too close to tell if one is within that margin. Signs are counted likewise. A percentage is null where the mean size is within the margin. Agreement between methods doesn't show that they're right.", "quantities": [{"quantity": "the reaction's energy, in eV", "methods_and_checks": ["Plane-wave PAW DFT. rev-vdW-DF2 made the structures and vibrations, from starts that learned potentials proposed, and r²SCAN+rVV10, optB88-vdW and RPBE are single points on those structures. optB88-vdW is close kin to rev-vdW-DF2, so their agreement shows little, and RPBE has no dispersion, so it binds large fragments too weakly. A star marks what is adsorbed. Each fragment is alone in its cell on a clean face, where a film that grows is crowded and rough. Energies are electronic, with no zero-point energy unless they say so. Against 9 binding energies of H, O and small molecules on Ru, Rh and Ir, derived from measurements, the mean absolute error was 0.33 eV (29% of the mean size) in rev-vdW-DF2, 0.49 (43%) in r²SCAN+rVV10, 0.33 (29%) in optB88-vdW and 0.29 (25%) in RPBE. In rev-vdW-DF2, all of them were too strong. RPBE's error is mostly that of NH₃ and two alkanes, which it binds too weakly or not at all. In rev-vdW-DF2, 7 differences between them of over 0.2 eV (0.61 on average) were 25% off, and 100% had the right sign. So rev-vdW-DF2 missed our pass mark (0.2 eV and 25%, with differences under 50% off and 85% right in sign). Trends between faces are barely tested. No measured case had a halogen, a precursor or a large ligand, or was on Mo or a compound. In all 26 whole reactions that were checked against tabulated enthalpies (of metal halides, carbonyls and RuO₄), all four methods put the way from the gaseous precursor to the film too far uphill, by a mean 1.6 to 1.9 eV a molecule (47% to 57% of the mean size). Their spread doesn't show this error, and how it's shared among the steps is unknown."], "members": [{"member": "Ir(100)", "note": "Ir(EtCp)(cod)* is taken as it lands from the gas, with no full bond from its Ir to the slab. A form with one may be much lower, and may be the one in which it lands on another face.", "rev-vdW-DF2": -3.47, "r²SCAN+rVV10": -3.83, "optB88-vdW": -3.42, "RPBE": -2.75}, {"member": "Ir(111)", "note": "Ir(EtCp)(cod)* is taken as it lands from the gas, with no full bond from its Ir to the slab. A form with one may be much lower, and may be the one in which it lands on another face.", "rev-vdW-DF2": -2.14, "r²SCAN+rVV10": -2.54, "optB88-vdW": -2.02, "RPBE": -0.98}, {"member": "Ir(211)", "note": "Ir(EtCp)(cod)* has a ring that lies on the slab, and holds its Ir by only one carbon, so it's well on the way to splitting. Ir(EtCp)* has a ring that lies on the slab, and holds its Ir by only one carbon, so it's well on the way to splitting.", "rev-vdW-DF2": -1.56, "r²SCAN+rVV10": -1.68, "optB88-vdW": -1.65, "RPBE": -2.35}, {"member": "IrAl(110)", "note": "Ir(EtCp)(cod)* is taken as it lands from the gas, with no full bond from its Ir to the slab. A form with one may be much lower, and may be the one in which it lands on another face.", "rev-vdW-DF2": -1.77, "r²SCAN+rVV10": -2.14, "optB88-vdW": -1.55, "RPBE": -0.96}, {"member": "IrSi(011)", "note": "Ir(EtCp)(cod)* is taken as it lands from the gas, with no full bond from its Ir to the slab. A form with one may be much lower, and may be the one in which it lands on another face.", "rev-vdW-DF2": -2.05, "r²SCAN+rVV10": -2.68, "optB88-vdW": -1.71, "RPBE": -1.86}]}, {"quantity": "the barrier, as the rise from the reactants to the highest of them, the top and the products, in eV"}]}